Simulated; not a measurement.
{"film": "amorphous SiO₂ of low density", "gas": "CO₂", "method": "Plane-wave PAW DFT in VASP 6.6.1, at Γ, in fixed periodic cells with one neutral molecule or atom of the gas. The learned potential PET-MAD-S 1.6, with D3, proposed the sites and paths, and chose the optimiser's steps. Any structure here was then relaxed on r²SCAN+rVV10's own forces, with a cutoff of 400 eV and VASP's standard PAW datasets for most non-metals. Those settings also gave the vibrations, and leave multiple bonds such as N₂'s about 1% too long. Energies are single points at those structures, with more accurate datasets and a cutoff of 600 eV, in r²SCAN+rVV10, rev-vdW-DF2, PBE0-D3(BJ) and r²SCAN. The last lacks long-range dispersion, and any of them may prefer another site or path than the first's. Spin is assumed to be absent. Energies have no zero-point or thermal term, unless they say so.", "cells": "The film is modelled by 5 periodic cells, with no surface, which were chosen from 12 for a low energy and a wide gap. Each was built from chosen groups, with no dangling bond, by Wooten, Winer and Weaire's bond switching on our own rough springs, at a chosen 1.8 g/cm³, so its chemistry is assumed, and a deposited film has more defects. The learned potential PET-MAD-S 1.6 then relaxed each, with or without a brief anneal, and kept whichever of 60 or more local disturbances lowered it, and r²SCAN+rVV10 relaxed it to zero stress. This case tried 5 of them, with their atoms relaxed again in VASP.", "check_against_measurements": "This case has no verdict of its own. r²SCAN+rVV10's medians, with zero-point energy, were compared with measurements by marks that were set beforehand. For He, Ne, H₂, O₂, Ar and N₂ in plain, melt-quenched amorphous SiO₂ they're 0.07 eV from silica glass's heats of solution on average, and five bind too strongly. That passes the mark of 0.1 eV, but is 64% of their mean size, so it shows little more than that they're small. SiO₂ of ordinary density that was built by bond switching does the same.", "known_errors": "These are in r²SCAN+rVV10, with percentages of the values' mean size. A case's cells scatter by 0.12 eV (33%) on average, as a standard deviation, so a median of five is itself rough. In cells of 22 films, nearly all of light elements, eight k-points, relaxing at the final settings, or single points in a second code (our DFT code) each moved the value by at most 0.006 eV (under 2%) on average, as did eight copies of the cell with one molecule, in the learned potential. A harder search from another seed found a site more than 0.05 eV lower in 1 of 30 cells, by 0.38 eV (57% of that one).", "film_alone": {"atoms_in_a_cell": {"Si": 36, "O": 72}, "density_g_per_cm3": 1.95, "median_gap_at_Γ_eV": {"r²SCAN+rVV10": 6.31, "rev-vdW-DF2": 5.48, "PBE0-D3(BJ)": 8.24, "r²SCAN": 6.42}}, "definitions": "A cell's energy of solution is that of moving one molecule or atom from the vacuum to the lowest site found in that cell, and is negative where it binds. The gas has to stay whole, with no new covalent bond, though it may bind to a metal's ion, and H₂O, NH₃, HF and H₂ to any cation. The potential relaxed it from dozens of starts in each cell, and r²SCAN+rVV10 from the lowest few of those. A real film also has rare sites that cells so small lack, which could hold the first of a gas more tightly. The gas's vibrations are harmonic, with the film held. One whose force constant is negative or under 0.05 eV/Å² is listed as soft, and is raised to that wherever it's used. The film's strain energy is that of its atoms as they stand, with the gas taken away, minus the relaxed film's. Two of the film's atoms count as bonded up to 0.33 Å beyond their covalent radii's sum, but not a metal to a metal, Si or Ge, nor two cations that only share an edge. A bond is listed as broken or made only if their distance also changes by more than 0.5 Å.", "cells_with_a_value": 5, "free_gas_in_r²SCAN+rVV10": {"bonds_Å": [1.168, 1.168], "wavenumbers_per_cm": [650, 650, 1350, 2420]}, "median_energy_of_solution_eV": {"r²SCAN+rVV10": -0.45, "rev-vdW-DF2": -0.37, "PBE0-D3(BJ)": -0.4, "r²SCAN": -0.2}, "methods_with_dispersion_agree": {"on_the_sign": true, "spread_eV": 0.08, "as_a_percent_of_r²SCAN+rVV10's": 18}, "r²SCAN+rVV10's_median_with_the_gas's_zero-point_energy_eV": -0.43, "by_cell": {"cell 1": {"energy_above_the_free_gas_eV": {"r²SCAN+rVV10": -0.48, "rev-vdW-DF2": -0.42, "PBE0-D3(BJ)": -0.45, "r²SCAN": -0.21}, "r²SCAN+rVV10": {"zero-point_energy_above_the_free_gas's_eV": 0.02, "gas's_wavenumbers_per_cm": ["soft", 40, 60, 70, 100, 640, 640, 1350, 2410], "gas's_bonds_Å": [1.169, 1.169], "nearest_contacts_Å": "O···O 2.97, O···O 3.14, C···O 3.15, O···O 3.21, O···O 3.23, O···O 3.31", "gas's_Bader_charge": -0.02, "from_its_centre_to_the_untouched_film's_nearest_atom_Å": 3.18, "film's_largest_move_Å": "O 0.05", "film's_strain_energy_eV": 0.01, "film's_bonds_changed": "none", "gas's_atoms_from_its_centre_Å": "C 0.01 0.00 0.00; O -0.10 -0.82 -0.82; O 0.10 0.82 0.82", "film's_atoms_within_4_Å_of_that_centre": "O 3.15 -0.11 -0.20; O -1.91 -1.12 2.41; O -2.74 2.27 0.31; O 1.68 -2.85 1.42; O -1.34 2.95 -1.63; O 2.80 1.79 1.57; O -2.54 0.62 -2.62; O 0.53 -1.47 3.39; Si -0.93 -0.85 3.67; O 2.75 0.61 -2.67; O -0.64 0.71 3.88"}}, "cell 2": {"energy_above_the_free_gas_eV": {"r²SCAN+rVV10": -0.44, "rev-vdW-DF2": -0.37, "PBE0-D3(BJ)": -0.39, "r²SCAN": -0.19}, "r²SCAN+rVV10": {"zero-point_energy_above_the_free_gas's_eV": 0.02, "gas's_wavenumbers_per_cm": [50, 50, 60, 80, 100, 640, 640, 1360, 2420], "gas's_bonds_Å": [1.168, 1.168], "nearest_contacts_Å": "C···O 3.01, C···O 3.06, O···O 3.10, O···O 3.11, O···O 3.13, O···O 3.16", "gas's_Bader_charge": -0.01, "from_its_centre_to_the_untouched_film's_nearest_atom_Å": 3.0, "film's_largest_move_Å": "O 0.05", "film's_strain_energy_eV": 0.01, "film's_bonds_changed": "none", "gas's_atoms_from_its_centre_Å": "C 0.00 0.00 0.00; O -0.25 -0.06 -1.14; O 0.25 0.06 1.14", "film's_atoms_within_4_Å_of_that_centre": "O -3.00 0.05 0.23; O -1.77 -2.44 0.48; O 0.21 3.38 0.19; Si -3.14 -1.58 0.28; O 0.68 2.84 -2.24; O 0.05 2.80 2.71"}}, "cell 3": {"energy_above_the_free_gas_eV": {"r²SCAN+rVV10": -0.47, "rev-vdW-DF2": -0.38, "PBE0-D3(BJ)": -0.42, "r²SCAN": -0.23}, "r²SCAN+rVV10": {"zero-point_energy_above_the_free_gas's_eV": 0.02, "gas's_wavenumbers_per_cm": [40, 60, 80, 100, 110, 640, 640, 1350, 2410], "gas's_bonds_Å": [1.169, 1.169], "nearest_contacts_Å": "C···O 2.86, C···O 3.03, O···O 3.09, O···O 3.09, O···O 3.24, O···Si 3.32", "gas's_Bader_charge": -0.01, "from_its_centre_to_the_untouched_film's_nearest_atom_Å": 2.85, "film's_largest_move_Å": "O 0.03", "film's_strain_energy_eV": 0.0, "film's_bonds_changed": "none", "gas's_atoms_from_its_centre_Å": "C 0.00 0.00 0.00; O -0.43 -0.81 0.72; O 0.43 0.81 -0.72", "film's_atoms_within_4_Å_of_that_centre": "O -2.27 1.67 0.51; O 0.98 2.05 2.02; O 3.00 0.79 0.99; O -3.34 -0.43 -0.66; Si -3.50 0.64 0.54; Si 2.48 2.27 1.45; Si -2.16 3.28 0.38"}}, "cell 4": {"energy_above_the_free_gas_eV": {"r²SCAN+rVV10": -0.43, "rev-vdW-DF2": -0.35, "PBE0-D3(BJ)": -0.37, "r²SCAN": -0.18}, "r²SCAN+rVV10": {"zero-point_energy_above_the_free_gas's_eV": 0.02, "gas's_wavenumbers_per_cm": [40, 40, 70, 90, 120, 640, 650, 1350, 2410], "gas's_bonds_Å": [1.167, 1.171], "nearest_contacts_Å": "O···O 2.95, C···O 3.03, C···O 3.07, O···O 3.17, O···O 3.18, O···O 3.19", "gas's_Bader_charge": -0.01, "from_its_centre_to_the_untouched_film's_nearest_atom_Å": 3.04, "film's_largest_move_Å": "O 0.13", "film's_strain_energy_eV": 0.01, "film's_bonds_changed": "none", "gas's_atoms_from_its_centre_Å": "C 0.00 0.00 0.00; O -0.55 0.98 0.31; O 0.55 -0.98 -0.31", "film's_atoms_within_4_Å_of_that_centre": "O 0.89 0.95 -2.74; O -2.58 -1.66 0.19; O -0.76 -2.76 1.64; O -2.58 -0.37 -2.04; O -0.49 -0.69 3.30; Si 0.13 2.38 -2.76; O -1.46 2.02 -2.70; O 0.62 3.30 -1.54; Si -2.00 -3.08 0.67; Si -3.55 -1.15 -0.99; O 1.34 -1.53 -3.33; Si -0.59 -2.29 3.18"}}, "cell 5": {"energy_above_the_free_gas_eV": {"r²SCAN+rVV10": -0.45, "rev-vdW-DF2": -0.36, "PBE0-D3(BJ)": -0.4, "r²SCAN": -0.2}, "r²SCAN+rVV10": {"zero-point_energy_above_the_free_gas's_eV": 0.02, "gas's_wavenumbers_per_cm": [40, 50, 60, 90, 120, 640, 640, 1350, 2410], "gas's_bonds_Å": [1.167, 1.171], "nearest_contacts_Å": "C···O 2.94, O···O 2.96, O···O 2.99, O···O 3.19, C···O 3.20, O···O 3.20", "gas's_Bader_charge": -0.01, "from_its_centre_to_the_untouched_film's_nearest_atom_Å": 2.93, "film's_largest_move_Å": "O 0.10", "film's_strain_energy_eV": 0.01, "film's_bonds_changed": "none", "gas's_atoms_from_its_centre_Å": "C 0.00 0.00 0.00; O -0.23 -0.64 0.95; O 0.23 0.65 -0.95", "film's_atoms_within_4_Å_of_that_centre": "O 2.75 -1.01 -0.27; O -1.11 -2.30 -1.92; O -2.70 1.04 -1.41; O 1.45 -1.95 -2.37; O 3.21 0.92 1.44; Si 2.88 -1.46 -1.80; Si 3.55 -0.63 1.08; Si 0.02 -2.18 -3.09; O 2.97 2.26 -0.80"}}}, "run_times": ["r²SCAN+rVV10 relaxation and vibrations of the free gas, in VASP (3 atoms): 608 s on 16 vCPUs (Intel Xeon).", "single points in r²SCAN+rVV10, then rev-vdW-DF2, then r²SCAN, then PBE0-D3(BJ), in VASP, 16 runs (3 to 111 atoms): 222 to 2,190 s each on 16 vCPUs (AMD EPYC, Intel Xeon).", "r²SCAN+rVV10 relaxation of the film alone, in VASP, 7 runs (108 atoms): 182 to 556 s each on 16 vCPUs (AMD EPYC, Intel Xeon).", "the search for sites and paths with the learned potential PET-MAD-S 1.6, 5 runs (111 atoms): 2,494 to 9,355 s each on 16 vCPUs (AMD EPYC).", "r²SCAN+rVV10 relaxation of the gas at a site, in VASP, 20 runs (111 atoms): 187 to 809 s each on 16 vCPUs (AMD EPYC, Intel Xeon).", "r²SCAN+rVV10 search for the saddle at a top, in VASP, 59 runs (111 atoms): 432 to 4,919 s each on 16 vCPUs (AMD EPYC, Intel Xeon).", "r²SCAN+rVV10 relaxations from both sides of the highest top, in VASP, 6 runs (111 atoms): 1,007 to 1,692 s each on 16 vCPUs (AMD EPYC, Intel Xeon).", "single points in r²SCAN+rVV10, in VASP, 10 runs (108 atoms): 264 to 521 s each on 16 vCPUs (AMD EPYC, Intel Xeon).", "r²SCAN+rVV10 vibrations of the gas in the held film, in VASP, 10 runs (111 atoms): 915 to 1,579 s each on 16 vCPUs (AMD EPYC, Intel Xeon)."]}